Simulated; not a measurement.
{"formula": "Ti4PdPt", "space_group": "P4/mmm", "property": "plasma frequency and Fermi velocity", "method": {"name": "r²SCAN", "program": "The DFT code and BoltzTraP2 26.3.1", "known_error": "In our tests on 28 metals, its plasma frequencies missed the measured ones by 13% in the median and were mostly too high, most of all in the magnets Fe and FeSn, at 1.7 and 2.6 times the measured."}, "notes": ["BoltzTraP2 interpolated the bands from 510 irreducible k-points. The sums over the Fermi surface are at 300 K, without spin–orbit coupling. The plasma frequency is Drude's, unscreened. All electrons are taken to have one mean free path λ, which isn't calculated. Correlations that make electrons heavier are left out."], "values": {"plasma_frequency_eV": 4.74, "rms_fermi_velocity_1e5_m_per_s": 5.05, "resistivity_times_mean_free_path_1e-16_ohm_m2": 11.3, "lowest_plasma_frequency_eV": 3.63, "highest_plasma_frequency_eV": 5.21, "resistivity_times_mean_free_path_along_best_axis_1e-16_ohm_m2": 9.54, "resistivity_times_mean_free_path_along_worst_axis_1e-16_ohm_m2": 18.2}, "structure": {"cell": {"a": 3.123, "c": 9.778}, "sites": [["Ti", "2g", 0, 0, 0.3372], ["Ti", "2h", 0.5, 0.5, 0.1657], ["Pd", "1a", 0, 0, 0], ["Pt", "1d", 0.5, 0.5, 0.5]], "relaxed_in": "r²SCAN", "starting_structure": "a calculated one from the Alexandria database"}, "ground_state": {"method": "r²SCAN", "program": "dft", "energy_above_hull_meV_per_atom": 45, "magnetic_order": "none"}, "notes_on_the_results": {"notes": ["The plasma frequency is 5.21 eV in the ab plane and 3.63 along c, with a root mean square of 4.74. On their own k-mesh, these sums have 0.54 states per eV and atom at the Fermi level.", "The resistivity times λ is 9.54 × 10⁻¹⁶ Ω m² in the ab plane and 18.2 along c, with a harmonic mean of 11.3."]}, "run_times": {"this_property": ["r²SCAN single point with band energies, 4 runs (6 atoms, 486 k-points): from 12 s (bands at 84 k-points) to 26 s (bands at 320 k-points) on 4 vCPUs (AMD EPYC), summing to 80 s.", "r²SCAN single point with band energies (6 atoms, 486 k-points, bands at 510 k-points): 9 s on 16 vCPUs (AMD EPYC).", "BoltzTraP2, band interpolation and Boltzmann transport, 3 runs (6 atoms, 6 bands): from 5 s (84 irreducible k-points) to 7 s (510 irreducible k-points) on 4 vCPUs (AMD EPYC), summing to 17 s.", "Together these used 8.9 vCPU-minutes."]}}